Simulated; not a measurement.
{"formula": "La2CuIrO6", "space_group": "C2/m", "property": "effective masses", "method": {"name": "r²SCAN without spin–orbit coupling or phonons, as the bare bands' conductivity masses, averaged over each edge's carriers at 300 K", "program": "The DFT code and BoltzTraP2 26.3.1"}, "notes": ["A carrier's mass is the harmonic mean over directions.", "The distance to the next band is the least at one k-point, among the states within 0.1 eV of the edge.", "Spin–orbit coupling on its heavy atoms can change the masses markedly.", "The moments are held in their order, which a real crystal may have lost at 300 K. Another order, even of nearly the same energy, can halve or double a heavy mass.", "Values are capped at 50 mₑ. A heavier mass is only rough, and the interpolation's noise can make it far too light.", "The remaining notes are on the crystal's structure and ground state.", "r²SCAN binds monovalent Cu in oxides too weakly against divalent Cu and the metal, by about 0.1 eV for each Cu atom in our test against measurement. So it makes Cu₂O unstable against CuO and Cu, though the real one is stable.", "The magnetic orders were compared without spin–orbit coupling, which is strong on Ir, and can change which is lowest.", "r²SCAN can choose the wrong magnetic order, or give one to a crystal that really has none."], "caution": "Some of these results are doubtful; see the notes after them.", "values": {"electron_mass_mₑ": 3.0, "electron_masses_by_direction_mₑ": {"along b": 1.1, "along c": 9.0, "normal to the bc plane": "over 50"}, "electron_density_of_states_mass_mₑ": 5.2, "effective_density_of_conduction_states_at_300_K_per_cm3": 3e+20, "distance_to_the_next_conduction_band_of_its_spin_eV": 0.38, "hole_mass_mₑ": 6.1, "hole_masses_by_direction_mₑ": {"at 6° from c": 4.4, "along b": 4.5, "at 6° from the normal to the bc plane": 21}, "hole_density_of_states_mass_mₑ": 6.7, "effective_density_of_valence_states_at_300_K_per_cm3": 4.3e+20, "distance_to_the_next_valence_band_of_its_spin_eV": 0.1}, "structure": {"cell": {"a": 10.28, "b": 5.374, "c": 5.461, "beta": 123.17}, "sites": [["La", "4i", 0.2536, 0, 0.7417], ["Cu", "2a", 0, 0, 0], ["Ir", "2d", 0, 0.5, 0.5], ["O", "4i", 0.2656, 0, 0.1805], ["O", "8j", 0.0579, 0.248, 0.3101]], "relaxed_in": "r²SCAN", "starting_structure": "a calculated one from the Alexandria database"}, "ground_state": {"method": "r²SCAN", "program": "dft", "energy_above_hull_meV_per_atom": 36, "magnetic_order": "antiferromagnetic", "kind_of_order_is_decided_in_this_method": false}, "notes_on_the_results": {"notes": ["Electrons: 1.14 mₑ along b, 8.99 along c and 310 normal to the bc plane, with a harmonic mean of 3.02. Their density-of-states mass, with all bands and valleys, is 5.22 mₑ. At the edge's own wavevector, the next band of its spin lies 0.88 eV higher. Among the states within 0.1 eV of the edge, that vertical distance falls to about 0.38 eV.", "The gap of these bands, 0.22 eV, is well under HSE06's, 1.59, but HSE06 can overstate the gaps of such compounds, so either may be the nearer.", "The real crystal may be a metal, without these band edges.", "The magnetic cell is twice as large as the crystal's primitive cell. That folds the bands, so the next band can be the same one, brought from another wavevector.", "The remaining notes are on the crystal's structure and ground state.", "Another structure of this formula, one built by analogy with a form of La₂CuSnO₆, in space group P2_1/m, lies 20 meV per atom below the crystal.", "The magnetic order is undecided, since the lowest states are too close to rank with confidence.", "The gap depends on the order: in r²SCAN and on the same k-points, another state, with a net moment of 2.0 μB per formula unit, has no gap.", "Without a U, the gap in r²SCAN of a compound with moments on an open d shell can be several times too narrow."], "on_the_method": {"known_error": "We have no test on magnets or on bands as narrow as its electrons' and holes', whose masses depend strongly on the functional, and whose real carriers often hop as small polarons."}}, "run_times": {"this_property": ["r²SCAN single point with band energies, 6 runs (20 atoms, 360 k-points, spin-polarised): from 30 s (bands at 67 k-points) to 95 s (bands at 320 k-points) on 16 vCPUs, summing to 6.1 min.", "BoltzTraP2, band interpolation and Boltzmann transport (20 atoms, 12 bands, 576 irreducible k-points): 10 s on 4 vCPUs (AMD EPYC).", "Together these used 98 vCPU-minutes."]}}